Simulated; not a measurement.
{"formula": "Sc2.5Zr2.5Sn3", "space_group": "P6_3/mcm", "property": "random alloy", "of": {"alloy": "(Sc1-xZrx)5Sn3", "x": 0.5}, "method": {"name": "r²SCAN on a special quasirandom cell of 64 atoms, at 0 K and without the entropy of mixing", "program": "The DFT code, and icet 4.0 for the arrangement", "known_error": "We have no test on such alloys, and in our tests on eight alloys of two metals, the mixing energy missed the measured or fitted one by 17 meV per atom on average, and by 48 in Cu–Au."}, "notes": ["Neither end member was found to have moments, and the cell was calculated without spin.", "Sc is spread evenly over 2 kinds of site, though real atoms may prefer one.", "The formation energy is relative to hcp Sc (ferromagnetic in r²SCAN, unlike the real metal; the moments lower that metal by about 40 meV per Sc atom), ω-Zr (lower in r²SCAN than its usual form) and grey Sn.", "r²SCAN puts grey tin, the reference for Sn, about 0.1 eV per atom too far below white tin, the metal (against the real difference in Mehl et al., arXiv:2010.07168). So a metal's formation energy can be about 0.1 eV too high for each Sn atom, as our fit to measured intermetallics also finds, with a wide scatter. That changes its energy above the hull only where elemental Sn is a competing phase."], "structure": {"cell": {"a": 8.473, "c": 5.919}, "sites": [[{"Sc": 0.5, "Zr": 0.5}, "4d", "1/3", "2/3", 0], [{"Sc": 0.5, "Zr": 0.5}, "6g", 0.2428, 0, 0.25], ["Sn", "6g", 0.6087, 0, 0.25]], "relaxed_in": "r²SCAN", "starting_structure": "one between the relaxed Sc5Sn3 and Zr5Sn3, both begun in the structure of Sc5Sn3, which is a measured one from the Crystallography Open Database"}, "values": {"mixing_energy_meV_per_atom": 15.3, "interaction_parameter_eV_per_shared_site": 0.098, "formation_energy_eV_per_atom": -0.678, "density_g_per_cm3": 6.29, "volume_Å3_per_atom": 23.0, "volume_above_vegards_law_percent": -0.4}, "ground_state": {"method": "r²SCAN", "program": "dft", "energy_above_hull_meV_per_atom": 15}, "notes_on_the_results": {"notes": ["The mixing energy takes the end members on the cell's own k-points, and would be 15.0 meV per atom with them on their usual meshes. In our tests on small cells of metals, the k-points left errors of up to 4 meV per atom in the mixing energy.", "The structure is the supercell's average, in Sc5Sn3's symmetry, and the atoms lie up to 0.08 Å from its sites. A learned potential took the relaxation's first steps, and DFT finished it."]}, "run_times": {"this_property": ["r²SCAN single point, 8 runs (16 atoms): from 13 s (150 k-points, light settings) to 85 s (150 k-points, spin-polarised, light settings) on 4 vCPUs, summing to 4.9 min.", "r²SCAN single point, 6 runs (16 atoms, spin-polarised): from 20 s to 67 s (both of those: 150 k-points, light settings) on 16 vCPUs, summing to 3.8 min.", "r²SCAN relaxation (16 atoms, 150 k-points, 5 steps): 12 s on 16 vCPUs (AMD EPYC).", "r²SCAN single point with band energies (16 atoms, 175 k-points, bands at 78 k-points): 9 s on 16 vCPUs (AMD EPYC).", "r²SCAN single point with density of states (16 atoms, 80 k-points, 640-point k-mesh for the density of states): 9 s on 16 vCPUs (Intel Xeon).", "r²SCAN+SOC single point with density of states (16 atoms, 80 k-points, 640-point k-mesh for the density of states): 28 s on 16 vCPUs (AMD EPYC).", "The learned potential PET-MAD, first guess at the structure, which DFT may not use (16 atoms): 9 s on 4 vCPUs (Intel Xeon).", "r²SCAN single point, 11 runs (16 atoms): from 12 s (96 k-points, light settings) to 1.8 min (96 k-points, spin-polarised, light settings) on 4 vCPUs (AMD EPYC), summing to 7.9 min.", "r²SCAN single point, 4 runs: from 25 s (16 atoms, 96 k-points, spin-polarised, light settings) to 3.2 min (64 atoms, 75 k-points) on 16 vCPUs (AMD EPYC), summing to 5.9 min.", "r²SCAN relaxation, 2 runs (5 steps): 12 s (16 atoms, 175 k-points) and 4.4 min (64 atoms, 36 k-points) on 16 vCPUs (AMD EPYC).", "r²SCAN single point with band energies (16 atoms, 175 k-points, bands at 78 k-points): 14 s on 16 vCPUs (AMD EPYC).", "The learned potential PET-MAD, relaxations of the shaken end members, with the choice of their supercell (64 atoms): 21 s on 4 vCPUs (Intel Xeon).", "icet and the learned potential PET-MAD, search for a special quasirandom structure, and its relaxation to start DFT from (64 atoms): 26 s on 4 vCPUs (Intel Xeon).", "Together these used 5.0 vCPU-hours.", "Of these, the runs added for a random alloy's supercell (methods run: r²SCAN, a learned potential) used 4.9 vCPU-hours.", "A calculation may also rest on runs that weren't added for it.", "Its runs, timed or not, include those on its pure end members."]}}